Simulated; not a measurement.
{"property": "migration barrier of a dopant or an impurity", "host": "NiSi2", "host_structure": "fluorite-type", "guest": "P", "defect": "P on a site of Si, paired with a vacancy of Si", "definition": "The highest point of the lowest path that was found on which the guest can travel without end in at least one direction, counted from the defect's lowest form (a form is a relaxed local minimum). As for diffusion in equilibrium, the path needn't pass through that form, though a guest that starts there has to get out of it first. Only paths on which the vacancy stays within 3.9 Å of the guest's site count, so the path has any way that the vacancy needs round the guest as well as their exchange. At most one host atom may be on a site of another element, and it has to stay near the guest. It leaves out the energy to form the vacancy.", "method": "Plane-wave PAW DFT in our DFT code, on the host's r²SCAN lattice, with the supercell fixed and all atoms free. Forms were relaxed from many starts and joined by climbing-image elastic bands, in r²SCAN at 420 eV, in 96 sites with 2×2×2 k-points. In all it took 17 relaxations and 26 bands in r²SCAN. r²SCAN's barrier is from single points on the deciding structures, at 520 eV with 4×4×4 k-points. It has no spin polarisation. There is no zero-point, thermal, spin–orbit or added dispersion term.", "known_errors": "r²SCAN missed 10 measured activation energies of solutes in Cu and Al by 0.23 eV on average (at worst 0.56 too low). No other host was checked. The search can miss a lower form or path. A second one, with other random starts and twice the effort, moved 3 of 97 barriers by over 0.1 eV. VASP, on the same structures, came within 0.02 eV of 18 r²SCAN barriers of closed-shell defects in hosts with a gap, on average, and 0.11 at worst.", "migration_barrier_eV": {"r2SCAN": 1.45}, "r2SCAN_barrier_is_for_travel": "in all three dimensions", "highest_hop_in_which_the_guest_moves": {"top_over_the_lowest_form_eV": {"r2SCAN": 1.08}, "top_over_its_own_lower_end_in_r2SCAN_as_relaxed_eV": 1.17}, "directions": {"about": "These are r²SCAN's as relaxed, and those by extent count from form A. Directions and planes are in the conventional cell, and stand for their equivalents, which together may span more dimensions than one path does. All but the lowest had a lighter search, and so are upper bounds.", "r2SCAN_barriers_by_extent_of_travel_eV": {"in all three dimensions": 1.49}}, "path": {"about": "Structures and energies here are r²SCAN's as relaxed, before the final single points, and energies count from form A. A letter stands for all of a form's copies by symmetry, and a hop may be taken either way. Up to five of the lowest forms are listed, with those on the path. Other atoms than those named may lie well off their sites.", "forms": {"A": {"r2SCAN_energy_eV": 0.0, "is": "P on a site of Si, with a site of Si empty 2.7 Å from its own. Nearest to the guest are 4 Ni at 2.31 to 2.37 Å and 5 Si at 2.72 to 2.85 Å."}, "B": {"r2SCAN_energy_eV": 0.26, "is": "P on a site of Si, with a site of Si empty 3.8 Å from its own. Nearest to the guest are 4 Ni at 2.28 to 2.35 Å and 6 Si at 2.73 Å."}, "C": {"r2SCAN_energy_eV": 0.95, "is": "P 0.4 Å from a site of Si, with a site of Ni empty 2.3 Å from its own, and a host atom on another element's site. Nearest to the guest are 4 Ni at 2.27 to 2.51 Å and 2 Si at 2.49 Å."}, "D": {"r2SCAN_energy_eV": 1.0, "is": "P on a site of Si, with a site of Ni empty 2.3 Å from its own, and a host atom on another element's site. Nearest to the guest are 3 Ni at 2.35 Å and 6 Si at 2.53 to 2.83 Å."}, "E": {"r2SCAN_energy_eV": 1.11, "is": "P on a site of Ni, with a site of Si empty 2.3 Å from its own, and a host atom on another element's site. Nearest to the guest are 1 Ni at 2.24 Å and 6 Si at 2.35 to 2.42 Å."}}, "hops": [{"hop": 1, "between": ["A", "B"], "largest_moves": "Si by 2.5 Å", "r2SCAN_energies_along_it_eV": [0.0, 0.32, 1.16, 1.49, 1.33, 0.9, 0.44, 0.26], "is_the_highest": true}, {"hop": 2, "between": ["A", "A"], "largest_moves": "P by 2.5 Å", "r2SCAN_energies_along_it_eV": [0.0, 0.49, 1.09, 1.17, 1.11, 0.93, 0.31, 0.0]}], "a_sequence_of_hops_that_repeats": [1, 1, 2], "at_the_highest_saddle": "Nearest to the guest are 4 Ni at 2.30 to 2.36 Å and 5 Si at 2.70 to 2.79 Å."}, "r2SCAN_as_relaxed_by_sites_in_the_supercell_eV": {"96": 1.49}, "structures": {"about": "The cells are the host's r²SCAN ones. The atoms are those within 4.5 Å of the guest, in Å from it, as r²SCAN relaxed them. The saddle needn't lie beside the lowest form.", "space_group": "Fm-3m (225)", "conventional_cell_ang": [[5.386, 0.0, 0.0], [0.0, 5.386, 0.0], [0.0, 0.0, 5.386]], "supercell_ang": [[0.0, 0.0, 10.772], [10.772, 0.0, 0.0], [0.0, 10.772, 0.0]], "lowest_form": ["P 0.00 0.00 0.00", "Ni 1.40 -1.40 1.18", "Ni -1.40 1.41 1.18", "Ni 1.33 1.33 -1.45", "Ni -1.33 -1.33 -1.45", "Si -0.01 2.72 -0.11", "Si -2.72 0.01 -0.11", "Si 0.01 -2.72 -0.11", "Si 2.72 -0.01 -0.11", "Si 0.00 0.00 -2.85", "Si -2.62 0.00 2.58", "Si 0.00 -2.62 2.58", "Si 2.62 0.00 2.58", "Si 0.00 2.62 2.58", "Si 2.68 2.68 -0.10", "Si -2.68 -2.68 -0.10", "Si -2.71 2.71 -0.14", "Si 2.71 -2.71 -0.14", "Si 0.01 -2.69 -2.79", "Si -0.01 2.69 -2.80", "Si -2.69 0.01 -2.80", "Si 2.69 -0.01 -2.80", "Ni 1.40 1.40 3.97", "Ni -1.40 -1.40 3.97", "Ni 4.06 1.35 1.23", "Ni 1.35 4.06 1.23", "Ni -1.35 -4.06 1.23", "Ni -4.06 -1.35 1.23"], "highest_saddle": ["P 0.00 0.00 0.00", "Ni 1.45 -1.38 1.13", "Ni -1.40 1.37 1.25", "Ni -1.34 -1.37 -1.38", "Ni 1.35 1.34 -1.40", "Si -0.01 2.70 -0.04", "Si -2.72 -0.03 -0.03", "Si 0.00 -0.02 -2.74", "Si 2.76 0.00 -0.09", "Si 0.00 -2.79 0.00", "Si 0.28 -1.35 2.94", "Si 0.00 2.60 2.65", "Si 2.69 -0.04 2.62", "Si -2.66 -0.01 2.65", "Si 2.69 2.66 -0.03", "Si -2.72 2.67 -0.07", "Si -2.67 -2.72 -0.01", "Si -0.01 2.67 -2.74", "Si 2.68 -0.03 -2.73", "Si -2.70 -0.04 -2.72", "Si 0.00 -2.73 -2.70", "Si 2.72 -2.77 -0.09", "Ni 1.36 1.25 4.02", "Ni 1.36 4.01 1.32", "Ni -1.36 4.02 -1.42", "Ni 4.07 1.33 1.30", "Ni -4.05 -1.39 1.31", "Ni -1.36 1.33 -4.06", "Ni 1.34 -1.39 -4.06", "Ni -4.06 1.31 -1.41"]}, "warnings_in_any_run_including_those_set_aside": {"cutoff_below_recommended": "The cutoff of 420 eV is below the recommended 500 eV.", "neb_end_point": "The last end point is at least 0.914 eV higher than another geometry on the same side of the energy maximum, so the barrier from this end point is underestimated."}, "run_times": ["a stretch of the search, which is many r²SCAN relaxations and elastic bands, in our DFT code, 2 runs (95 atoms): 3,008 to 3,837 s each on 16 vCPUs (AMD EPYC).", "r²SCAN single point, at the higher cutoff and on the finer mesh, in our DFT code, 5 runs (95 atoms): 190 to 227 s each on 16 vCPUs (AMD EPYC)."]}